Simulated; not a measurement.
{"formula": "Cs2U3O8(TeO3)2", "space_group": "P-1", "property": "orbital make-up of the electronic states", "method": {"name": "r²SCAN, with Löwdin's projections of the states", "program": "our DFT code", "known_error": "In our tests on 61 crystals, our DFT code and VASP agreed within 0.05 eV on a centre and 1 point on a share nine times in ten, but another choice of orbitals often changes a share by 10 to 60% of itself, and typically moves a centre by 0.1 eV, or by 0.3 for an early metal's d and 0.7 for a metal's p."}, "notes": ["Our DFT code projects the states on free atoms' orbitals, made orthogonal by Löwdin's method, and our own script averages over energy, so counts and shares are approximate.", "A shell's centre is the mean energy of the middle 80% of its filled states, over all its element's atoms, and its marks are the means around their 10% and 90% points. Its count includes its share of the bonds, so a formally empty shell has one too.", "What a shell has below the lowest energy that is counted, as in the 2s bands of N, O and F, is left out, so its count can be short.", "Energies are from the valence-band top, and states are counted down to −12 eV, or −17 for Cs 5p and Te 5s. A shell may have gaps between its marks, so its centre is a mean and needn't be a level. Weight in a distant band can pull a mark far out, and the centre too.", "In reality the 5f states of U are much changed by spin–orbit coupling and by correlation, which are left out, so their figures are only a rough guide.", "The shares of the highest filled and the lowest empty state are means over any states that are degenerate with them. Those within 0.3 eV can differ, since a flatter band nearby can outweigh that state.", "The rest of the states lies in shells that aren't named, such as most elements' outer s, or in no orbital, as between the atoms. Most metals' empty p shells aren't projected on, so their neighbours' counts and shares take in part of that weight.", "The empty d shell of Cs isn't projected on, so the other atoms' shares take in part of that weight.", "The d shell of U is wide enough to take in part of the neighbours' states, so its weight in the filled states can be too high.", "These states are calculated without spin–orbit coupling, which would split Cs 5p and Te 5p.", "The remaining notes are on the crystal's structure and ground state.", "Where empty 5f levels set the gap, that in r²SCAN can be far narrower than a hybrid functional's, and we haven't tested it against measurement.", "With spin–orbit coupling a gap in r²SCAN is usually too narrow, so it needn't be nearer the real one than the gap without."], "structure": {"cell": {"a": 7.017, "b": 7.662, "c": 8.616, "alpha": 110.48, "beta": 100.01, "gamma": 99.36}, "sites": [["Cs", "2i", 0.2964, 0.63, 0.1797], ["U", "1a", 0, 0, 0], ["U", "2i", 0.3983, 0.8213, 0.7713], ["Te", "2i", 0.1507, 0.3222, 0.4692], ["O", "2i", 0.033, 0.7722, 0.7461], ["O", "2i", 0.0388, 0.1898, 0.9199], ["O", "2i", 0.2013, 0.581, 0.4991], ["O", "2i", 0.3192, 0.9921, 0.0258], ["O", "2i", 0.3582, 0.2573, 0.3701], ["O", "2i", 0.3742, 0.0046, 0.6876], ["O", "2i", 0.3999, 0.6186, 0.8364]], "relaxed_in": "r²SCAN", "starting_structure": "a measured one from the Crystallography Open Database"}, "values": {"filled_shells": {"Cs 5p": {"electrons_per_atom": 6.0, "centre_eV": -6.36, "lower_mark_eV": -6.5, "upper_mark_eV": -5.4}, "U 6d": {"electrons_per_atom": 1.7, "centre_eV": -3.33, "lower_mark_eV": -5.1, "upper_mark_eV": -2.2}, "U 5f": {"electrons_per_atom": 2.6, "centre_eV": -1.85, "lower_mark_eV": -3.2, "upper_mark_eV": -0.5}, "Te 5s": {"electrons_per_atom": 1.3, "centre_eV": -8.24, "lower_mark_eV": -9.8, "upper_mark_eV": -1.5}, "Te 5p": {"electrons_per_atom": 1.9, "centre_eV": -4.2, "lower_mark_eV": -5.5, "upper_mark_eV": -1.5}, "O 2p": {"electrons_per_atom": 4.6, "centre_eV": -2.39, "lower_mark_eV": -4.7, "upper_mark_eV": -0.8}}, "shares_within_0.3_eV_of_the_valence_band_top_percent": {"O 2p": 70, "U 5f": 20, "the rest": 9}, "shares_within_0.3_eV_of_the_conduction_band_bottom_percent": {"U 5f": 96, "O 2p": 2, "Te 5p": 1, "the rest": 1}, "shares_of_the_highest_filled_state_percent": {"O 2p": 66, "U 5f": 23, "Te 5s": 1, "Te 5p": 1, "the rest": 9}, "shares_of_the_lowest_empty_state_percent": {"U 5f": 99}}, "ground_state": {"method": "r²SCAN", "program": "our DFT code", "energy_above_hull_meV_per_atom": 0, "magnetic_order": "none"}, "notes_on_the_results": {"notes": ["The highest energy at which Cs 5p holds most of the states is −6.19 eV, and the next band begins 0.60 eV above that."]}, "run_times": {"this_property": ["Our DFT code, r²SCAN single point with density of states (21 atoms, 4×4×4 k-mesh, 504-point k-mesh for the density of states): 75 s on 16 vCPUs (AMD EPYC)."]}}